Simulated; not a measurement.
{"step": "Zr(C2H4)Cp2Cl* → ZrCp2Cl* + C2H4*", "abbreviations": {"Cp": "cyclopentadienyl, C5H5"}, "face": "D0₂₃-ZrAl₃(110)", "about": "Part of a network of reactions for the thermal atomic layer deposition of ZrAl3 on itself. The slab was cut from the crystal at rev-vdW-DF2's lattice (a = 4.007, c = 17.296 Å), and is 8.6 Å thick, with its lowest 57% of atoms held and Al outermost. In rev-vdW-DF2 it had the lowest surface energy of 26 endings of 5 low-index faces that aren't polar, each in its smallest cell, at chemical potentials midway between those of the film's equilibria with its two neighbouring solids. In rev-vdW-DF2's tests of this slab with Cl, CO and an adatom, a finer k-mesh than the energies' moved an energy of adsorption by up to 0.03 eV (1.9%), a wider cell (where the site was the same) by 0.01 eV (0.7%), and more held layers by 0.05 eV (3.6%), where the percentages are of those energies' mean size. The film is taken to be this form of the crystal, though it may grow in another, or be amorphous.", "method": "Plane-wave PAW DFT in our DFT code. rev-vdW-DF2 made the structures and vibrations, from starts that learned potentials proposed, and r²SCAN+rVV10, optB88-vdW and RPBE are single points on those structures. optB88-vdW is close kin to rev-vdW-DF2, so their agreement shows little, and RPBE has no dispersion, so it binds large fragments too weakly. A star marks what is adsorbed. Each fragment is alone in its cell on a clean face, where a film that grows is crowded and rough. Energies are electronic, with no zero-point energy unless they say so. The slab is Al110Zr30, with its lowest 80 atoms held, in a cell of 2.45 nm² by 27.5 Å, with a dipole correction. Its k-mesh is 2×2 shifted for structures and 2×2 shifted for energies, which are extrapolated from a Gaussian smearing of 0.2 eV. Each energy had a search for lower electronic states. rev-vdW-DF2's also tested for a magnet, and the other methods have spin only where it found one. Wavenumbers are with the slab held still, so by the reduced mass the stretch of a bond to one of its atoms is too low, by up to about half where that atom is much the lighter. Reactants and products are each at their lowest found, and apart, from runs that aren't among those timed here. Atoms count as bonded within 1.22 times the sum of their covalent radii plus 0.1 Å, and hollows of different stacking aren't told apart.", "search": "The learned potential PET-MAD began 32 scans, and refined the lowest, which it also tried at 24 other places. Another learned potential climbed from 32 copies of the lowest tops. A second search began from a low pose of Zr(C2H4)Cp2Cl* that DFT had relaxed. DFT tried 3 of the lowest paths, and a lower one may exist. Moves between sites and conformers are taken to be faster than the step. One calculator jumped between all these structures, which is the likely cause of any warning on its trajectory's energy.", "known_errors": ["Against 15 barriers of small molecules on Ru, Rh, Ir and NiAl, derived from measurements (three are those of functionals that match molecular beams, one of them RPBE), the mean absolute error was 0.41 eV (46% of the mean size) in rev-vdW-DF2, 0.50 (55%) in r²SCAN+rVV10, 0.35 (39%) in optB88-vdW and 0.16 (18%) in RPBE. On average rev-vdW-DF2 put the 7 from the gas 0.56 eV (77%) too low, the 5 splittings on the surface 0.29 eV (31%) too low and the 3 recombinations 0.28 eV (22%) too high. In rev-vdW-DF2, 29 differences between them of over 0.2 eV (0.87 on average) were 58% off, and 86% had the right sign. So rev-vdW-DF2 missed our pass mark (0.2 eV and 25%, with differences under 50% off and 85% right in sign). RPBE met it. Trends between faces are barely tested. No measured case had a halogen, a precursor or a large ligand, or was on Mo or a silicide.", "In all 26 whole reactions that were checked against tabulated enthalpies (of metal halides, carbonyls and RuO₄), all four methods put the way from the gaseous precursor to the film too far uphill, by a mean 1.6 to 1.9 eV a molecule (47% to 57% of the mean size). Their spread doesn't show this error, and how it's shared among the steps is unknown.", "A random 162 steps were searched again on PET-MAD alone, about three times as hard and from another seed. In rev-vdW-DF2 its top was over 0.1 eV lower (about 14% of a typical barrier) in 24, and that much higher in 11. Only 10 of the lower ones were converged saddles that lead to the products, and those were at most 0.5 eV lower.", "As a test of the program alone, VASP made r²SCAN+rVV10 single points on the same structures for 1099 steps of smaller fragments without spin. Its barriers differed from our DFT code's by a mean 0.004 eV (0.6% of their mean size), and by at most 0.03."], "outcome": "The top is a saddle that was converged on DFT's forces, with a negative curvature along its mode. DFT relaxations from its two sides gave the structures before and after it. Those could stop at 0.05 eV/Å, so either may be a shelf and no true minimum.", "reaction_energy_eV": {"rev-vdW-DF2": -0.5, "r²SCAN+rVV10": -0.38, "optB88-vdW": -0.5, "RPBE": -0.45, "range": "0.12 eV, 26% of their mean size (0.12 eV without RPBE)", "signs": "agree"}, "in_rev-vdW-DF2": {"apart": {"Zr(C2H4)Cp2Cl*": "C to 1 Al; Cl to 1 Al", "ZrCp2Cl*": "Zr to 1 Al; Cl to 1 Al", "C2H4*": "C to 1 Al (×2)"}, "along_the_path": {"before": {"eV_against_the_top_on_the_structures_mesh": -0.31, "parting_Zr1–C5_Å": 2.72, "bonded": "C to 1 Al (×2); Cl to 1 Al"}, "top": {"eV_against_the_top_on_the_structures_mesh": 0.0, "parting_Zr1–C5_Å": 3.23, "bonded": "Zr to 1 Al; C to 1 Al (×2); Cl to 1 Al"}, "after": {"eV_against_the_top_on_the_structures_mesh": -0.71, "parting_Zr1–C5_Å": 5.38, "bonded": "Zr to 1 Al; C to 1 Al (×2); Cl to 1 Al"}}, "at_the_top": {"bonds_to_the_slab_Å": {"Zr1–Al(s)": [3.43], "C2–Al(s)": [2.01], "C5–Al(s)": [2.03], "Cl28–Al(s)": [2.69]}, "own_bonds_Å": {"C2–C5": 1.53, "Zr1–H7": 2.29, "Zr1–C8": 2.5, "Zr1–C10": 2.54, "C8–C10": 1.42, "Zr1–C12": 2.53, "C10–C12": 1.41, "Zr1–C14": 2.48, "C12–C14": 1.43, "Zr1–C16": 2.48, "C8–C16": 1.42, "C14–C16": 1.42, "Zr1–C18": 2.48, "Zr1–C20": 2.54, "C18–C20": 1.42, "Zr1–C22": 2.56, "C20–C22": 1.42, "Zr1–C24": 2.55, "C22–C24": 1.42, "Zr1–C26": 2.49, "C18–C26": 1.43, "C24–C26": 1.42, "Zr1–Cl28": 2.5}, "bader_charge_e": -1.2, "bader_charges_e": {"Zr1": 1.84, "C2": -0.63, "C5": -0.58, "C8": -0.15, "C10": -0.13, "C12": -0.16, "C14": -0.17, "C16": -0.14, "C18": -0.15, "C20": -0.12, "C22": -0.16, "C24": -0.14, "C26": -0.16, "Cl28": -0.74}, "work_function_eV": {"clean": 4.21, "with_it": 3.53}, "largest_move_of_a_slab_atom_Å": 0.25, "wavenumbers_cm-1": "30i 32 47 56 64 72 87 104 118 150 154 158 215 238 242 258 267 274 306 324 333 437 490 563 589 592 595 598 700 781 789 795 797 806 816 826 830 831 831 834 887 889 893 902 957 982 1006 1007 1011 1016 1052 1058 1060 1062 1094 1124 1126 1164 1248 1251 1330 1355 1358 1363 1365 1383 1423 1425 1428 1431 2555 2895 2931 2954 3097 3109 3119 3128 3136 3139 3144 3146 3156 3158", "structure_Å": "Zr1 0.00 0.00 3.15; C2 -3.68 -1.70 1.98; H3 -3.97 -0.97 2.75; H4 -4.24 -2.63 2.22; C5 -2.19 -2.05 1.95; H6 -1.87 -2.66 2.82; H7 -1.54 -1.12 1.88; C8 -0.62 2.00 4.53; H9 0.19 2.62 4.92; C10 -1.29 2.19 3.29; H11 -1.06 2.97 2.56; C12 -2.24 1.16 3.13; H13 -2.91 1.03 2.28; C14 -2.18 0.32 4.29; H15 -2.79 -0.55 4.47; C16 -1.19 0.86 5.15; H17 -0.92 0.46 6.13; C18 1.32 -0.92 5.04; H19 1.36 -0.36 5.97; C20 2.25 -0.83 3.98; H21 3.10 -0.15 3.93; C22 1.86 -1.75 2.97; H23 2.37 -1.93 2.02; C24 0.71 -2.43 3.42; H25 0.18 -3.21 2.87; C26 0.36 -1.92 4.69; H27 -0.48 -2.24 5.30; Cl28 1.63 1.65 2.20; Al(s) 0.46 0.97 -0.12; Al(s) -4.35 -1.14 0.17; Al(s) -1.64 -2.82 0.15"}}, "notes": ["Whatever has over nine atoms other than H is in a wider cell than the rest. Each energy is taken against its own cell's clean slab."], "run_times": ["a search for a fragment's poses with the learned potential PET-MAD (168 atoms): 2,260 s on 16 vCPUs (AMD EPYC).", "a search for a step's saddles with the learned potential PET-MAD, 2 runs (168 atoms): 2,386 to 3,312 s each on 16 vCPUs (AMD EPYC).", "rev-vdW-DF2 search for a saddle and its ends in our DFT code, with the learned potential PET-MAD choosing the steps, 3 runs (168 atoms): 1,339 to 23,950 s each on 16 vCPUs (AMD EPYC, Intel Xeon).", "rev-vdW-DF2 relaxation of a slab in our DFT code (140 atoms): 65 s on 16 vCPUs (AMD EPYC).", "rev-vdW-DF2 single point on a slab in our DFT code, with a search for lower electronic states, 3 runs (140 to 168 atoms): 54 to 672 s each on 16 vCPUs (AMD EPYC, Intel Xeon).", "r²SCAN+rVV10 single point on a slab in our DFT code, with a search for lower electronic states, 2 runs (140 to 168 atoms): 252 to 318 s each on 16 vCPUs (Intel Xeon).", "optB88-vdW single point on a slab in our DFT code, with a search for lower electronic states, 2 runs (140 to 168 atoms): 87 to 184 s each on 16 vCPUs (Intel Xeon).", "RPBE single point on a slab in our DFT code, with a search for lower electronic states, 2 runs (140 to 168 atoms): 33 to 76 s each on 16 vCPUs (AMD EPYC, Intel Xeon).", "searches for saddles and their ends with a learned potential, and not DFT (168 atoms): 23 s on one shared H100.", "a run of our DFT code that needed more memory, 4 runs (168 atoms): 784 to 2,899 s each on 16 vCPUs (AMD EPYC, Intel Xeon).", "rev-vdW-DF2 force constants of an adsorbate by finite differences in our DFT code, 4 runs (168 atoms): 899 to 1,147 s each on 32 vCPUs (AMD EPYC).", "rev-vdW-DF2 force constants of an adsorbate by finite differences in our DFT code (168 atoms): 3,321 s on 16 vCPUs (Intel Xeon)."]}